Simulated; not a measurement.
{"formula": "Ni3BAs", "space_group": "C2/m", "property": "relaxed structure and formation energy", "method": {"name": "r²SCAN", "program": "dft", "known_error": "On compounds other than oxides and halides in our tests, it missed measured formation enthalpies by 0.06 eV per atom and volumes by 1.6% on average. Its competing phases and elements may have used any of our builds. Put on one zero, their energies agreed within 0.13 meV per atom in nine of ten, but about one magnetic run in fifty ended in another state."}, "notes": ["A learned potential took the relaxation's first steps, and DFT finished it. No distortion of lower symmetry was looked for, except any that an order of spins or orbitals brings, so the crystal may be unstable against one.", "The hull is built from a list of measured and predicted phases of these elements, in the same method. Most of those were relaxed by a learned potential and then loosely by DFT, which in a few left the potential's cell as it was.", "In our tests the cohesive energies of 22 transition metals missed by 0.4 eV per atom on average, and a compound carries its elements' errors in proportion.", "The states at the Fermi level are averaged over about 0.1 eV.", "A label such as Ni1 counts that element's sites, in the structure's order.", "Our list of phases has no other structure of this formula, so none was compared."], "values": {"formation_energy_eV_per_atom": -0.23, "energy_above_hull_meV_per_atom": 67, "cohesive_energy_eV_per_atom": 4.83, "band_gap_eV": 0.0, "states_at_fermi_level_per_eV_per_atom": 0.36, "unenhanced_sommerfeld_coefficient_mJ_per_K2_per_mol_of_atoms": 0.85, "density_g_per_cm3": 8.03, "volume_Å3_per_atom": 10.83, "magnetic_order": "none", "dimensions_of_bonding": 3, "is_polar": false, "nearest_neighbours_Å": {"B–B": 1.9, "Ni–B": 2.03, "Ni–As": 2.3}, "neighbours": {"Ni1": "1 B at 2.03 Å, 4 As (2 at 2.30 and 2 at 2.69 Å) and 5 Ni (1 at 2.53, 2 at 2.55 and 2 at 2.57 Å)", "Ni2": "3 B (1 at 2.09 and 2 at 2.11 Å), 2 As at 2.53 Å and 5 Ni (2 at 2.55, 2 at 2.58 and 1 at 2.67 Å) [1 more As at 3.09 Å]", "Ni3": "3 B at 2.07 Å, 2 As at 2.32 and 2.36 Å and 5 Ni (2 at 2.57, 2 at 2.58 and 1 at 2.67 Å)", "B": "2 B at 1.90 Å and 7 Ni at 2.03 to 2.11 Å", "As": "8 Ni at 2.30 to 2.69 Å"}, "lowest_mixture_of_other_formulas": [{"formula": "Ni11As8", "space_group": "P4_12_12", "share_of_atoms": 0.475, "formation_energy_eV_per_atom": -0.309, "structure_is_from": "the Materials Project"}, {"formula": "Ni2B", "space_group": "I4/mcm", "share_of_atoms": 0.263, "formation_energy_eV_per_atom": -0.288, "structure_is_from": "the Materials Project"}, {"formula": "Ni4B3", "space_group": "Pnma", "share_of_atoms": 0.263, "formation_energy_eV_per_atom": -0.283, "structure_is_from": "the Materials Project"}], "energy_above_that_mixture_meV_per_atom": 67}, "structure": {"cell": {"a": 12.136, "b": 3.067, "c": 5.988, "beta": 103.55}, "sites": [["Ni", "4i", 0.1026, 0, 0.1103], ["Ni", "4i", 0.2262, 0, 0.7697], ["Ni", "4i", 0.3914, 0, 0.5427], ["B", "4i", 0.2171, 0, 0.4171], ["As", "4i", 0.433, 0, 0.1843]], "relaxed_in": "r²SCAN", "before_relaxation": {"source": "a calculated one from the Alexandria database", "space_group": "C2/m", "cell": {"a": 12.293, "b": 3.062, "c": 6.074, "beta": 103.44}, "sites": [["Ni", "4i", 0.1028, 0, 0.113], ["Ni", "4i", 0.2262, 0, 0.771], ["Ni", "4i", 0.3919, 0, 0.5405], ["B", "4i", 0.218, 0, 0.4185], ["As", "4i", 0.4346, 0, 0.1846]]}}, "notes_on_the_results": {"notes": ["Through its 4 As, Ni1 shares a face with 1 Ni, edges with 6 Ni, and corners with 12 Ni (Ni–As–Ni 61 to 176°). Through its 2 As, Ni2 shares edges with 2 Ni, and corners with 10 Ni (Ni–As–Ni 64 to 176°). Through its 2 As, Ni3 shares an edge with 1 Ni, and corners with 12 Ni (Ni–As–Ni 61 to 132°). That count leaves out B.", "The formation energy is relative to ferromagnetic fcc Ni, α-rhombohedral B and black As (not its usual form).", "No lower state came from starting with parallel spins."]}, "run_times": {"relaxation_and_ground_state": ["The learned potential PET-OMat, first guess at the structure, which DFT may not use (10 atoms): 7 s on 4 vCPUs (Intel Xeon).", "r²SCAN single point, 2 runs (10 atoms): 11 s (288 k-points, light settings) and 13 s (96 k-points, spin-polarised) on 4 vCPUs (AMD EPYC).", "r²SCAN single point, 3 runs (10 atoms): from 7 s to 10 s (both of those: 288 k-points, spin-polarised, light settings) on 16 vCPUs (AMD EPYC), summing to 24 s.", "r²SCAN relaxation (10 atoms, 405 k-points, 6 steps): 9 s on 16 vCPUs (AMD EPYC).", "r²SCAN single point with band energies (10 atoms, 450 k-points, bands at 575 k-points): 18 s on 16 vCPUs (AMD EPYC).", "Together these used 16 vCPU-minutes."]}}